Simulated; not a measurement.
{"formula": "Ni7Ir", "space_group": "Fm-3m", "property": "relaxed structure and formation energy", "method": {"name": "r²SCAN", "program": "dft", "known_error": "On magnetic metals in our tests, it missed measured formation enthalpies by 0.08 eV per atom and volumes by 2% on average. Its competing phases and elements may have used one too. Put on one zero, their energies agreed within 0.13 meV per atom in nine of ten, but about one magnetic run in fifty ended in another state."}, "notes": ["A learned potential took the relaxation's first steps, and DFT finished it. No distortion of lower symmetry was looked for, except any that an order of spins or orbitals brings, so the crystal may be unstable against one.", "The values with spin–orbit coupling rest on a further run, with no atom moved and the spins started along c. All the others leave it out.", "The hull is built from a list of measured and predicted phases of these elements, in the same method. Most of those were relaxed by a learned potential and then loosely by DFT, which in a few left the potential's cell as it was.", "In our tests the cohesive energies of 22 transition metals missed by 0.4 eV per atom on average, and a compound carries its elements' errors in proportion.", "The states at the Fermi level are averaged over about 0.1 eV.", "A label such as Ni1 counts that element's sites, in the structure's order.", "The formation energy is relative to ferromagnetic fcc Ni and fcc Ir.", "Our list of phases has no other structure of this formula, so none was compared.", "r²SCAN can give a metal moments that are too large, or that the real one lacks, and can choose the wrong order."], "structure": {"cell": {"a": 7.093}, "sites": [["Ni", "4a", 0, 0, 0], ["Ni", "24d", 0, 0.25, 0.25], ["Ir", "4b", 0.5, 0.5, 0.5]], "relaxed_in": "r²SCAN", "before_relaxation": {"source": "a calculated one from the Alexandria database", "space_group": "Fm-3m", "cell": {"a": 7.153}, "sites": [["Ni", "4a", 0, 0, 0], ["Ni", "24d", 0, 0.25, 0.25], ["Ir", "4b", 0.5, 0.5, 0.5]]}}, "values": {"formation_energy_eV_per_atom": 0.01, "energy_above_hull_meV_per_atom": 16, "cohesive_energy_eV_per_atom": 4.95, "band_gap_eV": 0.0, "states_at_fermi_level_per_eV_per_atom": 1.27, "unenhanced_sommerfeld_coefficient_mJ_per_K2_per_mol_of_atoms": 2.98, "density_g_per_cm3": 11.22, "volume_Å3_per_atom": 11.15, "magnetic_order": "ferromagnetic", "kind_of_order_is_decided_in_this_method": true, "net_moment_μB_per_formula_unit": 6.08, "formation_energy_with_spin_orbit_eV_per_atom": 0.005, "band_gap_with_spin_orbit_eV": 0.0, "states_at_fermi_level_with_spin_orbit_per_eV_per_atom": 1.26, "dimensions_of_bonding": 3, "is_polar": false, "nearest_neighbours_Å": {"Ni–Ir": 2.51, "Ni–Ni": 2.51}, "neighbours": {"Ni1": "12 Ni at 2.51 Å [cuboctahedron]", "Ni2": "10 Ni at 2.51 Å and 2 Ir at 2.51 Å [cuboctahedron]", "Ir": "12 Ni at 2.51 Å [cuboctahedron]"}, "lowest_mixture_of_other_formulas": [{"formula": "Ni", "share_of_atoms": 0.75}, {"formula": "NiIr", "space_group": "I4_1/amd", "share_of_atoms": 0.25, "formation_energy_eV_per_atom": -0.021, "structure_is_from": "Alexandria"}], "energy_above_that_mixture_meV_per_atom": 16}, "notes_on_the_results": {"notes": ["The relaxed crystal is itself among the listed phases, one from Alexandria."]}, "run_times": {"relaxation_and_ground_state": ["The learned potential PET-OMat, first guess at the structure, which DFT may not use (8 atoms): 12 s on 4 vCPUs (AMD EPYC).", "r²SCAN single point, 5 runs: from 6 s (8 atoms, 5×5×5 k-mesh, spin-polarised) to 41 s (16 atoms, 256 k-points, spin-polarised, light settings) on 4 vCPUs (AMD EPYC), summing to 76 s.", "r²SCAN single point, 2 runs (16 atoms, spin-polarised): 13 s (256 k-points, light settings) and 42 s (500 k-points) on 16 vCPUs (AMD EPYC).", "r²SCAN relaxation (8 atoms, 432 k-points, spin-polarised, 5 steps): 18 s on 4 vCPUs (AMD EPYC).", "r²SCAN relaxation (16 atoms, 256 k-points, spin-polarised, 5 steps): 24 s on 16 vCPUs (AMD EPYC).", "r²SCAN single point, 6 runs (8 atoms, 8×8×8 k-mesh, spin-polarised, light settings): 18 s to 3.8 min each on 4 vCPUs (AMD EPYC), summing to 6.1 min.", "r²SCAN single point (8 atoms, 8×8×8 k-mesh, spin-polarised, light settings): 65 s on 16 vCPUs (AMD EPYC).", "r²SCAN single point with band energies (8 atoms, 1,024 k-points, bands at 96 k-points, spin-polarised): 19 s on 4 vCPUs (AMD EPYC).", "r²SCAN single point with density of states (8 atoms, 6×6×6 k-mesh, 12×12×12 k-mesh for the density of states, spin-polarised): 14 s on 4 vCPUs (AMD EPYC).", "r²SCAN+SOC single point with density of states (8 atoms, 6×6×6 k-mesh, 12×12×12 k-mesh for the density of states): 83 s on 16 vCPUs (AMD EPYC).", "Together these used 94 vCPU-minutes."]}}